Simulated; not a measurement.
{"formula": "Ba2ScRhO6", "space_group": "Fm-3m", "property": "band gap", "method": {"name": "HSE06, without phonons or spin–orbit coupling", "program": "dft", "known_error": "In our one test on a magnet of a 4d or 5d metal HSE06's gap was about 2 eV wider than the measured one, and in 44 magnetic insulators of 3d metals it missed by 0.7 eV on average."}, "notes": ["The least direct gap is taken within one spin.", "HSE06's band edges were sought on its k-mesh, at points where the ground state's bands lie at or near their edges, and where its own levels pointed to a narrower gap. So a place that symmetry doesn't fix is usually taken from those bands, and is only rough.", "Coordinates of k are in the reciprocal axes of the conventional cell.", "The remaining notes are on the crystal's structure and ground state.", "Without a U, r²SCAN can turn an insulating oxide or halide with moments into a metal.", "r²SCAN can give a metal moments that are too large, or that the real one lacks, and can choose the wrong order."], "caution": "Some of these results are doubtful; see the notes after them.", "values": {"band_gap_eV": 0.84, "gap_type": "indirect", "valence_top_at": "near k = (0.67, 0.5, 0)", "conduction_bottom_at": "Γ", "least_direct_gap_eV": 1.13, "least_direct_gap_at": "Γ"}, "structure": {"cell": {"a": 8.126}, "sites": [["Ba", "8c", 0.25, 0.25, 0.25], ["Sc", "4a", 0, 0, 0], ["Rh", "4b", 0.5, 0.5, 0.5], ["O", "24e", 0.2579, 0, 0]], "relaxed_in": "r²SCAN", "starting_structure": "a calculated one from the Alexandria database"}, "ground_state": {"method": "r²SCAN", "program": "dft", "energy_above_hull_meV_per_atom": 0, "band_gap_eV": 0.0, "magnetic_order": "ferromagnetic"}, "notes_on_the_results": {"notes": ["Both edges belong to the minority spin.", "HSE06's state is the lower of two that were found with the d or f orbitals filled differently, by 21 meV per atom.", "HSE06 can hold up moments and open a false gap in a compound of a 4d or 5d metal that is really a metal, as many ruthenates and molybdates are.", "The structure was relaxed as a metal's, since r²SCAN leaves it no gap.", "The remaining notes are on the crystal's structure and ground state.", "The Rh ions lie on a symmetry axis and, by a rough count from the net moment, may have their d level partly filled. Uniform strains that split it led to no clearly lower state, but no run started from a Jahn–Teller distortion that alternates from ion to ion. So r²SCAN could have missed a gap that needs such a distortion, or an order of the orbitals or charges.", "The ground state leaves out spin–orbit coupling, which is strong on Rh, and can change or remove the moments, and with them the order and any gap."]}, "run_times": {"this_property": ["HSE06 single point with band energies, 2 runs (10 atoms, 5×5×5 k-mesh, bands at 5 k-points, spin-polarised): 2.1 to 3.0 min each on 16 vCPUs (AMD EPYC).", "PBEsol+U single point, 3 runs (10 atoms, 16 k-points, spin-polarised): 4 to 5 s each on 4 vCPUs (AMD EPYC), summing to 14 s.", "PBEsol+U search for the lowest filling of the orbitals (10 atoms, 16 k-points, spin-polarised, light settings): 24 s on 4 vCPUs (AMD EPYC).", "PBEsol+U single point (10 atoms, 16 k-points, spin-polarised): 5 s on 4 vCPUs (AMD EPYC).", "Together these used 84 vCPU-minutes."]}}